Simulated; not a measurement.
{"formula": "BiCu3S4", "space_group": "I-42m", "property": "vacancy", "of": {"defect": "S vacancy", "charge": 0}, "method": {"name": "r²SCAN supercell, relaxed in a fixed cell", "program": "dft", "known_error": "In 25 pure metals the vacancy's energy was 0.3 eV from the measured one on average and up to 1.1 eV off; no alloy or metallic compound was checked, and of magnetic compounds only two oxides, whose O vacancies were 0.3 and 0.9 eV too high."}, "notes": ["It is in a supercell of 48 atoms that repeats every 10.2 Å.", "In the compound the chemical potential of S is at most its element's, and wherever it is lower, the vacancy costs less by as much.", "The values leave out spin–orbit coupling."], "values": {"formation_energy_with_its_atom_put_in_its_element_eV": 0.43, "the_same_with_no_atom_moved_eV": 1.78, "element_as": "orthorhombic S₈ (space group Fddd)", "change_of_net_moment_muB": 0.0}, "structure": {"cell": {"a": 5.478, "c": 10.772}, "sites": [["Bi", "2a", 0, 0, 0], ["Cu", "2b", 0, 0, 0.5], ["Cu", "4d", 0, 0.5, 0.25], ["S", "8i", 0.2212, 0.2212, 0.3613]], "relaxed_in": "r²SCAN", "starting_structure": "a guess, made by putting other elements into another crystal's structure, and relaxing or resizing it with learned potentials"}, "ground_state": {"method": "r²SCAN", "program": "dft", "energy_above_hull_meV_per_atom": 35, "magnetic_order": "none"}, "notes_on_the_results": {"notes": ["Relaxing moves the nearest atoms: 3 Cu by 0.60 Å outwards on average; 1 Bi by 0.39 Å inwards. The distances that shorten by 0.4 Å or more, to under 3.6 Å, are 3 Bi–Cu from 3.85 to 3.41 Å and 5 Cu–Cu from 3.85 to 3.41 Å.", "A learned potential (PET-OMat) gave DFT its first guess, and found no other low minimum by pushing the atoms around this vacancy. From the undistorted crystal, DFT reached the same energy."]}, "run_times": {"this_property": ["The learned potential PET-OMat, relaxations of a supercell with a vacancy (47 atoms, 1 defect position): 38 s on 16 vCPUs (AMD EPYC).", "r²SCAN relaxation in a fixed cell, 3 runs (3×3×3 k-mesh): from 66 s (47 atoms, 5 steps) to 89 s (47 atoms, 6 steps) on 16 vCPUs (AMD EPYC), summing to 3.7 min.", "r²SCAN single point, 7 runs: from 34 s (8 atoms, 1,050 k-points) to 3.2 min (47 atoms, 175 k-points) on 16 vCPUs (AMD EPYC), summing to 12 min.", "r²SCAN single point (8 atoms, 162 k-points): 22 s on 4 vCPUs (AMD EPYC).", "Together these used 4.3 vCPU-hours.", "Its runs, timed or not, include those on the perfect crystal, but not any shared ones behind its element's energy."]}}